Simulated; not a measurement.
{"formula": "RbAcSiS4", "space_group": "P2_1/m", "property": "orbital make-up of the electronic states", "method": {"name": "r²SCAN+rVV10, with Löwdin's projections of the states", "program": "our DFT code", "known_error": "In our tests on 61 crystals, our DFT code and VASP agreed within 0.05 eV on a centre and 1 point on a share nine times in ten, but another choice of orbitals often changes a share by 10 to 60% of itself, and typically moves a centre by 0.1 eV, or by 0.3 for an early metal's d and 0.7 for a metal's p."}, "notes": ["Our DFT code projects the states on free atoms' orbitals, made orthogonal by Löwdin's method, and our own script averages over energy, so counts and shares are approximate.", "A shell's centre is the mean energy of the middle 80% of its filled states, over all its element's atoms, and its marks are the means around their 10% and 90% points. Its count includes its share of the bonds, so a formally empty shell has one too.", "Energies are from the valence-band top, and states are counted down to −12 eV, or −17 for Rb 4p, Ac 6d, Si 3p and S 3p. A shell may have gaps between its marks, so its centre is a mean and needn't be a level. Weight in a distant band can pull a mark far out, and the centre too.", "The shares of the highest filled and the lowest empty state are means over any states that are degenerate with them. Those within 0.3 eV can differ, since a flatter band nearby can outweigh that state.", "The rest of the states lies in shells that aren't named, such as most elements' outer s, or in no orbital, as between the atoms. Most metals' empty p shells aren't projected on, so their neighbours' counts and shares take in part of that weight.", "The d shell of Ac is wide enough to take in part of the neighbours' states, so its weight in the filled states can be too high.", "The f shell of Ac is empty in the free atom, so its count is mixed in from other states, and its weight in the filled states depends much on the projection.", "These states are calculated without spin–orbit coupling, which would split Rb 4p.", "The remaining notes are on the crystal's structure and ground state.", "The gap in r²SCAN+rVV10 is typically 20 to 30% too narrow, by our tests."], "values": {"filled_shells": {"Rb 4p": {"electrons_per_atom": 6.0, "centre_eV": -9.84, "lower_mark_eV": -9.9, "upper_mark_eV": -9.8}, "Ac 6d": {"electrons_per_atom": 1.7, "centre_eV": null, "lower_mark_eV": null, "upper_mark_eV": -0.8}, "Ac 5f": {"electrons_per_atom": 0.5, "centre_eV": -2.93, "lower_mark_eV": -11.5, "upper_mark_eV": -0.4}, "Si 3p": {"electrons_per_atom": 2.2, "centre_eV": null, "lower_mark_eV": null, "upper_mark_eV": -3.0}, "S 3p": {"electrons_per_atom": 4.7, "centre_eV": -1.74, "lower_mark_eV": -4.3, "upper_mark_eV": -0.4}}, "shares_within_0.3_eV_of_the_valence_band_top_percent": {"S 3p": 92, "Ac 5f": 3, "Ac 6d": 2, "the rest": 3}, "shares_within_0.3_eV_of_the_conduction_band_bottom_percent": {"Ac 6d": 65, "S 3p": 10, "Si 3p": 3, "Ac 5f": 2, "the rest": 20}, "shares_of_the_highest_filled_state_percent": {"S 3p": 92, "Ac 5f": 3, "Ac 6d": 2, "the rest": 2}, "shares_of_the_lowest_empty_state_percent": {"Ac 6d": 65, "S 3p": 10, "Si 3p": 2, "Ac 5f": 1, "the rest": 22}}, "structure": {"cell": {"a": 6.669, "b": 6.689, "c": 9.035, "beta": 107.84}, "sites": [["Rb", "2e", 0.2138, 0.25, 0.431], ["Ac", "2e", 0.2665, 0.25, 0.9514], ["Si", "2e", 0.7, 0.25, 0.8069], ["S", "2e", 0.8722, 0.25, 0.0511], ["S", "2e", 0.8964, 0.25, 0.6646], ["S", "4f", 0.5042, 0.4992, 0.2324]], "relaxed_in": "r²SCAN+rVV10", "starting_structure": "a calculated one from the Alexandria database"}, "ground_state": {"method": "r²SCAN+rVV10", "program": "our DFT code", "energy_above_hull_meV_per_atom": 0, "magnetic_order": "none"}, "notes_on_the_results": {"notes": ["Part of Ac 6d lies far down, among the s bands, which pull its lower mark down to −12.1 eV, and can pull its centre too, which comes out at −3.62 eV, so neither is given as a value.", "Part of Si 3p lies far down, among the s bands, which pull its lower mark down to −12.2 eV, and can pull its centre too, which comes out at −6.34 eV, so neither is given as a value.", "The highest energy at which Rb 4p holds most of the states is −9.69 eV, and the next band begins 3.35 eV above that."]}, "run_times": {"this_property": ["Our DFT code, r²SCAN+rVV10 single point with density of states (14 atoms, 48 k-points, 567-point k-mesh for the density of states): 68 s on 16 vCPUs (Intel Xeon)."]}}